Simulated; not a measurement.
{"formula": "Ti3GaC2", "space_group": "P6_3/mmc", "property": "core-level shift in X-ray photoemission", "of": {"line": "Ti 2p", "reference": "titanium, in space group 194"}, "method": {"name": "r²SCAN without spin–orbit coupling, with a core electron lifted to the Fermi level on one atom in a supercell of 108 atoms, and the valence electrons relaxed (ΔSCF). Our own script subtracts the reference crystal's result", "program": "VASP 6.6.1", "known_error": "In our tests on 43 lines of metals it missed the measured shifts by 0.3 eV on average, and Pd's and Pt's in intermetallics were about 0.6 too high."}, "notes": ["The sites of Ti are numbered as the structure lists them, and a value without a site is the mean over its atoms.", "A positive shift is a higher binding energy than the reference's. The initial-state part is from the level's depth in the ground state, and the screening part is positive where the hole is screened less well than in the reference. Satellites, vibrations and surfaces are left out.", "The level's depth is from the crystal's own cell, and the screening part from two runs of the supercell with the same settings, with the hole and without. There the hole's atom is a species of its own, and the others may have softer PAW files.", "The reference was calculated at its measured structure."], "structure": {"cell": {"a": 3.078, "c": 18.25}, "sites": [["Ti", "2a", 0, 0, 0], ["Ti", "4f", "1/3", "2/3", 0.1296], ["Ga", "2b", 0, 0, 0.25], ["C", "4f", "1/3", "2/3", 0.5709]], "relaxed_in": "r²SCAN", "starting_structure": "a calculated one from the Materials Cloud three-dimensional crystals database, as copied in the data set Massive Atomic Diversity"}, "values": {"binding_energy_from_the_fermi_level_eV": 453.99, "binding_energy_shift_eV": 0.19, "initial_state_part_eV": -0.12, "screening_part_eV": 0.31, "binding_energy_from_the_fermi_level_by_site_eV": {"Ti1": 454.12, "Ti2": 453.92}, "binding_energy_shift_by_site_eV": {"Ti1": 0.32, "Ti2": 0.12}, "initial_state_part_by_site_eV": {"Ti1": -0.07, "Ti2": -0.15}, "screening_part_by_site_eV": {"Ti1": 0.38, "Ti2": 0.28}, "counted_from": "the Fermi level", "reference_counted_from": "the Fermi level"}, "ground_state": {"method": "r²SCAN", "program": "our DFT code", "energy_above_hull_meV_per_atom": 0, "magnetic_order": "none"}, "run_times": {"this_property": ["VASP, r²SCAN ground state with its core levels, 2 runs: 37 s (2 atoms, 6,776 k-points) and 3.0 min (12 atoms, 768 k-points) on 16 vCPUs (AMD EPYC).", "VASP, r²SCAN ΔSCF core-level binding energy from a ground state and a core-hole run, 3 runs: from 8.3 min (36 atoms, 4×4×4 k-mesh) to 31 min (108 atoms, 32 k-points) on 16 vCPUs (AMD EPYC), summing to 65 min.", "Together these used 18 vCPU-hours.", "Its runs, timed or not, include those on its reference."]}}